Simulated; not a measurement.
{"formula": "Pt2Si", "space_group": "I4/mmm", "property": "relaxed structure and ground state", "method": {"name": "vdW-DF-cx", "program": "VASP 6.6.1", "in_general": "The crystal is relaxed with density functional theory in VASP, a plane-wave PAW code, using vdW-DF-cx, a nonlocal van der Waals functional, with spin. DFT starts from a learned potential's guess (PET-MAD or PET-OMat) where that lies near the starting structure, and from the starting structure too where the guess goes far. A few collinear magnetic orders are tried wherever a moment survives, and the relaxation keeps the starting symmetry unless such an order lowers it. All this is at 0 K, for perfectly ordered crystals, without zero-point energy, spin–orbit coupling or a Hubbard U. VASP gives the energies, forces and stresses, and our own optimiser moves the atoms and the cell, with the stress corrected for the finite cutoff."}, "structure": {"cell": {"a": 3.941, "c": 5.954}, "sites": [["Pt", "4d", 0, 0.5, 0.25], ["Si", "2a", 0, 0, 0]], "relaxed_in": "vdW-DF-cx", "starting_structure": "a measured one from the Crystallography Open Database", "before_relaxation": {"space_group": "I4/mmm", "cell": {"a": 3.948, "c": 5.963}, "sites": [["Pt", "4d", 0, 0.5, 0.25], ["Si", "2a", 0, 0, 0]]}}, "values": {"volume_Å3_per_atom": 15.41, "density_g_per_cm3": 15.02, "formation_energy_eV_per_atom": -0.692, "band_gap_eV": 0.0, "magnetic_order": "none"}, "measured": ["Measured at an unlisted temperature: a = 3.948 Å and c = 5.963 Å (Zeitschrift für Metallkunde 69, 524, 1978; COD 1539010). The relaxed volume is 0.5% smaller."], "notes_on_the_results": {"notes": ["Relaxed Pt₂Si: space group I4/mmm, 3 atoms in the primitive cell, 15.41 Å³ per atom, 15.02 g/cm³", "Neighbours: Pt has 4 Si at 2.47 Å and 6 Pt (4 at 2.79 and 2 at 2.98 Å). Si has 8 Pt at 2.47 Å [cube]. The shortest Si–Si distance is 3.94 Å.", "Formation energy: −0.692 eV per atom, from fcc Pt (space group Fm-3m) and Si (space group Fd-3m).", "Magnetism: no moments. No lower state came from starting with parallel spins.", "Band gap (vdW-DF-cx): none, so it is a metal. The density of states at the Fermi level, averaged over about 0.1 eV, is 0.25 per eV per atom."]}, "run_times": {"this_calculation": ["VASP, vdW-DF-cx single point, 3 runs (3 atoms, light settings): from 18 s (8×8×8 k-mesh) to 23 s (8×8×8 k-mesh, spin-polarised) on 16 vCPUs, summing to 63 s.", "The learned potential PET-OMat, finite-difference Hessian to precondition DFT's relaxation, 2 runs (3 atoms): 7 s each on 4 vCPUs (Intel Xeon).", "VASP, vdW-DF-cx relaxation, 2 runs (3 atoms): 73 s (432 k-points, 5 steps) and 1.9 min (2,400 k-points, 3 steps) on 16 vCPUs.", "VASP, vdW-DF-cx single point with band energies (3 atoms, 10×10×10 k-mesh, bands at 215 k-points): 38 s on 16 vCPUs (AMD EPYC).", "Together these used 77 vCPU-minutes."]}}